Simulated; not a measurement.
{"formula": "Zr2NiAs2", "space_group": "P6_3/mmc", "property": "electron–phonon coupling and superconductivity", "method": {"name": "Harmonic phonons and their coupling to the electrons by linear response in r²SCAN, without spin–orbit coupling, and then the isotropic Eliashberg equations, with an assumed μ* of 0.13, the conventional value (arXiv:cond-mat/9604124), which we take at the phonons' root mean square energy", "program": "dft", "known_error": "In our tests on 39 superconductors it gave 0.3 to 5.5 times the measured transition temperature, and typically 1.3 times, on 20 its λ was typically 1.5 times the value inferred from experiment, and a few metals that hardly superconduct, or don't, got transitions of up to 12 K."}, "notes": ["The mesh of phonons stands for a supercell 12 Å wide. The electrons' smearing of 0.4 eV, with which the phonons were calculated, can hide a weak charge-density wave. For the sums over the Fermi surface, the phonons and their coupling were interpolated onto a much denser mesh.", "A transition temperature of zero means that none was found down to 0.1 K."], "caution": "Some of these results are doubtful; see the notes after them.", "values": {"electron_phonon_coupling_lambda": 0.18, "lambda_by_the_element_that_moves": {"Zr": 0.09, "Ni": 0.03, "As": 0.05}, "three_lowest_branches_share_of_lambda_percent": 27, "most_strongly_coupled_share_of_the_zone_that_gives_half_of_lambda_percent": 35, "superconducting_temperature_K": 0.0, "superconducting_temperature_at_other_mu_star_K": {"0.10": 0, "0.16": 0}, "superconducting_temperature_anisotropic_K": 0.0, "sommerfeld_coefficient_with_phonon_enhancement_mJ_per_K2_per_mol_of_formula_units": 2.2, "states_of_both_spins_at_fermi_level_per_eV_per_atom": 0.16, "plasma_energy_eV": 2.3, "root_mean_square_fermi_speed_1e6_m_per_s": 0.48, "coupling_weighted_logarithmic_mean_phonon_energy_meV": 15, "coupling_weighted_root_mean_square_phonon_energy_meV": 18, "lambda_times_mean_square_phonon_energy_meV2": 57, "phonon_energy_below_which_half_of_lambda_lies_meV": 16, "highest_phonon_energy_meV": 42}, "structure": {"cell": {"a": 3.906, "c": 13.258}, "sites": [["Zr", "4f", "1/3", "2/3", 0.6122], ["Ni", "2b", 0, 0, 0.25], ["As", "2a", 0, 0, 0], ["As", "2c", "1/3", "2/3", 0.25]], "relaxed_in": "r²SCAN", "starting_structure": "a calculated one from the Materials Project"}, "ground_state": {"method": "r²SCAN", "program": "dft", "energy_above_hull_meV_per_atom": 0, "magnetic_order": "none"}, "notes_on_the_results": {"notes": ["With an eighth of the points on the mesh for the Fermi surface, λ comes out 1% higher. The full mesh's density of states is within 3% of the converged one. The phonons' own mesh wasn't refined. The phonons were calculated directly at none of the wavevectors that would double the primitive cell, so an instability there could be missed."]}, "run_times": {"this_property": ["r²SCAN single point, 2 runs (10 atoms): 6 s (72 k-points) and 12 s (676 k-points) on 4 vCPUs (Intel Xeon).", "r²SCAN relaxation (10 atoms, 300 k-points, 2 steps): 8 s on 16 vCPUs (Intel Xeon).", "r²SCAN DFPT electron–phonon coupling with its ground state, Boltzmann resistivity and Eliashberg equations (10 atoms, 243 k-points, 9-point q-mesh, 4,608-point fine k- and q-mesh): 16 min on 60 vCPUs (AMD EPYC).", "Together these used 16 vCPU-hours."]}}